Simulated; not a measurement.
{"formula": "SrMg3Cu", "space_group": "Pm-3m", "property": "orbital make-up of the electronic states", "method": {"name": "r²SCAN, with Löwdin's projections of the states", "program": "our DFT code", "known_error": "In our tests on 61 crystals, our DFT code and VASP agreed within 0.05 eV on a centre and 1 point on a share nine times in ten, but another choice of orbitals often changes a share by 10 to 60% of itself, and typically moves a centre by 0.1 eV, or by 0.3 for an early metal's d and 0.7 for a metal's p."}, "notes": ["Our DFT code projects the states on free atoms' orbitals, made orthogonal by Löwdin's method, and our own script averages over energy, so counts and shares are approximate.", "A shell's centre is the mean energy of the middle 80% of its filled states, over all its element's atoms, and its marks are the means around their 10% and 90% points. Its count includes its share of the bonds, so a formally empty shell has one too.", "Energies are from the Fermi level, and states are counted down to −12 eV. A shell may have gaps between its marks, so its centre is a mean and needn't be a level. Weight in a distant band can pull a mark far out, and the centre too.", "Densities of states are of both spins, and are converged to about 5%, except beside narrow peaks and in dips. Those at the Fermi level are averaged over about 0.1 eV, so beside a steep edge they take in its tail.", "The empty d shell of Sr is projected on for the shares, and not for the counts.", "The d shell of Sr is wide enough to take in part of the neighbours' states, so its weight at the Fermi level can be too high.", "The remaining notes are on the crystal's structure and ground state.", "r²SCAN can give a metal moments that are too large, or that the real one lacks, and can choose the wrong order."], "caution": "Some of these results are doubtful; see the notes after them.", "structure": {"cell": {"a": 5.05}, "sites": [["Sr", "1a", 0, 0, 0], ["Mg", "3c", 0, 0.5, 0.5], ["Cu", "1b", 0.5, 0.5, 0.5]], "relaxed_in": "r²SCAN", "starting_structure": "a calculated one from the Alexandria database"}, "values": {"filled_shells": {"Cu 3d": {"electrons_per_atom": 9.9, "centre_eV": -3.39, "lower_mark_eV": -3.6, "upper_mark_eV": -3.2}}, "states_at_the_fermi_level_per_eV_per_atom": 0.46, "mean_states_per_eV_per_atom_in_ranges_from_the_fermi_level": {"−1.5 to 0 eV": 0.45, "−0.3 to 0 eV": 0.49, "0 to 0.3 eV": 0.37, "0 to 1.5 eV": 0.41}, "shares_at_the_fermi_level_percent": {"Sr 4d": 47, "Cu 3d": 2, "the rest": 50}, "states_at_the_fermi_level_per_eV_per_atom_of_its_element": {"Sr 4d": 1.08, "Cu 3d": 0.051}}, "ground_state": {"method": "r²SCAN", "program": "our DFT code", "energy_above_hull_meV_per_atom": 99, "magnetic_order": "ferromagnetic"}, "notes_on_the_results": {"notes": ["Within 1.5 eV of the Fermi level the density of states, per eV and atom and averaged over about 0.1 eV, is highest (0.59) at −0.50 eV. Within 1.5 eV of the Fermi level it is lowest (0.32) at the lower end of that range.", "The rest of the states lies in shells that aren't named, such as most elements' outer s, or in no orbital, as between the atoms. At the Fermi level it is so large that the named shells are a poor description. Most metals' empty p shells aren't projected on, so their neighbours' counts and shares take in part of that weight."]}, "run_times": {"this_property": ["Our DFT code, r²SCAN single point with density of states, 8 runs (5 atoms, 13×13×13 k-mesh for the density of states, spin-polarised): from 56 s (7×7×7 k-mesh) to 2.6 min (11×11×11 k-mesh) on 4 vCPUs (Intel Xeon), summing to 13 min.", "Of these, the runs added for the analysis of the shells (methods run: r²SCAN) used 25 vCPU-minutes.", "Of these, the runs added for the analysis of the Fermi level (methods run: r²SCAN) used 26 vCPU-minutes.", "A calculation may also rest on runs that weren't added for it."]}}